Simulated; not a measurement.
{"film": "amorphous Sc₂O₃", "guest": "Be", "charge": "+2", "method": "Plane-wave PAW DFT in our DFT code, at Γ, in fixed periodic cells with one added atom of the guest. Many starts were proposed by a learned potential, and r²SCAN found every structure here, with a cutoff of 330 eV, coarse grids and a held total spin. Energies are single points at those structures, with a free spin and the program's search for lower electronic states, in r²SCAN, r²SCAN+rVV10 and PBEsol at 570 eV, and in HSE06 and DD-PBE0 at 510 eV. (The cutoffs are smooth, and the program's warnings quote their upper ends, 10% higher.) Another method may prefer another site, spin or path than r²SCAN's. DD-PBE0 is PBE0 with 1/ε∞ of exact exchange, here 0.23. A full shell with a wide gap was tested for a magnetic state only in r²SCAN. There is no spin–orbit coupling, and no thermal or zero-point term. A cell's highest filled and lowest empty Kohn–Sham levels are given where they lie at the guest, shifted for its images, which can put them outside the gap.", "cells": "The film is modelled by 6 periodic cells, with no surface, which were chosen from 11 for a low energy and a wide gap. First the learned potential PET-MAD-S 1.6 quenched them from the melt at a median rate of about 300 K/ps, with springs to keep hot anions from pairing. r²SCAN, in an earlier build of our DFT code, then aged each by keeping whichever of over 100 local disturbances lowered it, and r²SCAN+rVV10 relaxed it to zero stress. This record uses 2 of them.", "check_against_measurements": "This film and charge haven't been checked. In the method's main check, which it missed, singly charged ions' barriers in SiO₂ and As₂Se₃ were about a quarter too low. Six looser comparisons were from 56% too low to 31% too high, and four disputed or doubtful measurements were missed by factors of 2 to 9.", "known_errors": "Cells' barriers scatter by a median 21% of their mean. A missed chain leaves a barrier too high, and a missed site too low. Searched twice as hard from another seed, 11 barriers under 2.8 eV moved by a mean of 7% (37% at worst). Higher ones are usually too high: 11 moved by a mean of 12% (39% at worst), mostly downwards. The RPA, at r²SCAN's structures, differed from 113 full shells' barriers by a mean of 4%, and VASP's r²SCAN from 14 barriers by 1%. In cells four times as large, 9 barriers at charge +1 moved by a mean of 1.4%, and 3 other saddles weren't found again. Real films have rarer and deeper traps, and other defects, than a few small cells do.", "film_alone": {"atoms_in_a_cell": {"O": 63, "Sc": 42}, "density_g_per_cm3": 3.88, "r²SCAN_permittivity_at_Γ_as_a_median_of_three_cells": {"static": 20.17, "optical": 4.29}, "gap_at_Γ_eV": {"r²SCAN": 4.35, "r²SCAN+rVV10": 4.34, "PBEsol": 3.83, "HSE06": 5.58, "DD-PBE0": 6.14}}, "definitions": "A cell's barrier is the highest top on the lowest chain of hops found that takes the guest from its lowest site to a site at least 10 Å away, and counts from the lowest site. The search, in r²SCAN, pulled the guest from the low sites in many directions, ran elastic bands between some of them, converged the saddles that mattered, and relaxed to both sides of each. The other methods were run only at the first site and r²SCAN's one or two highest tops, so they can miss their own highest. It's that atom's own barrier, with no field and no other defect. The charge is the whole cell's, and the barrier has no correction for its images. The film's strain energy is that of its atoms as they stand, with the guest taken away, over the untouched film. Its lasting change compares the last site with the first, each emptied and relaxed. Two of the film's atoms count as bonded up to 0.33 Å over their covalent radii's sum, unless both are Si, Ge, B or P and they share two or more N, O or C neighbours. A bond is listed as broken or made only if their distance also changes by over 0.5 Å, and a metal's contacts with metals, Si or Ge aren't listed.", "this_charge's_mean_energy_over_the_stablest_at_mid-gap_eV": {"r²SCAN": 0.0, "HSE06": 0.0}, "mean_barrier_eV": {"r²SCAN": 2.11, "r²SCAN+rVV10": 2.13, "PBEsol": 1.91, "HSE06": 2.07, "DD-PBE0": 2.07}, "methods_spread_percent_of_r²SCAN's": 10, "methods_agree_on_the_cells'_order": false, "rates": {"about": "log₁₀ of the rate a second of such a move, from each method's mean barrier, with an assumed prefactor of 10¹³ a second, no field, and the film and the charge unchanged. An error of 0.2 eV is 1.5 powers of ten at 400 °C.", "100 °C": {"r²SCAN": -15.5, "r²SCAN+rVV10": -15.8, "PBEsol": -12.8, "HSE06": -15.0, "DD-PBE0": -15.0, "r²SCAN's_slowest_and_fastest_cells": [-15.8, -15.3]}, "400 °C": {"r²SCAN": -2.8, "r²SCAN+rVV10": -2.9, "PBEsol": -1.3, "HSE06": -2.5, "DD-PBE0": -2.5, "r²SCAN's_slowest_and_fastest_cells": [-2.9, -2.7]}}, "by_cell": {"cell 1": {"search": "5 paths that a learned potential proposed, 248 pulls and 21 bands met 96 sites and 26 converged saddles, in 7,533 force calls, of which the last 3,708 gained little or nothing.", "barrier_eV": {"r²SCAN": 2.1, "r²SCAN+rVV10": 2.1, "PBEsol": 2.0, "HSE06": 2.07, "DD-PBE0": 2.07}, "r²SCAN": {"lowest_site": {"film's_bonds_changed": "none", "neighbours_Å": "O 1.58, O 1.63, O 1.65, O 1.66, Sc 2.49", "guest's_Bader_charge_e": 1.75, "cell's_moment_μB": 0, "film's_strain_energy_eV": 3.12, "atoms_within_3.6_Å_of_the_guest_xyz": "O 0.29 -1.56 -0.09; O -1.35 0.75 -0.52; O 0.24 0.51 1.55; O 1.03 0.59 -1.16; Sc 0.04 -0.99 -2.29; Sc -1.32 1.83 1.23; Sc 1.17 -1.31 1.90; Sc 2.09 1.74 0.42; O 0.22 2.82 0.22; Sc -0.14 2.30 -1.68; O 2.77 -0.22 1.18; O -2.89 -1.53 0.48; Sc -3.13 -0.03 -1.22; Sc 1.89 -2.78 -0.61; O -1.88 -0.96 -2.82"}, "highest_top": {"distance_from_the_lowest_site_Å": 2.6, "film's_bonds_changed_since_then": {"broken": {"Sc–O": 3}, "made": {"Sc–O": 2}}, "neighbours_Å": "O 1.44, O 1.44", "guest's_Bader_charge_e": 1.72, "cell's_moment_μB": 0, "film's_strain_energy_eV": 3.44, "atoms_within_3.6_Å_of_the_guest_xyz": "O 1.14 0.86 -0.15; O -0.55 -1.33 0.09; O -2.27 0.94 0.55; Sc -1.59 -0.63 1.87; O 0.89 -0.42 -2.42; Sc -0.52 -1.83 -1.94; O 0.19 0.08 2.75; Sc 0.69 1.62 -2.15; Sc 1.74 1.28 1.86; Sc 2.91 -0.36 -0.53; O 2.77 -0.51 1.55; O -1.30 1.54 -2.73; O 0.79 -2.71 1.99; O 2.52 -2.26 -0.84; O -2.58 -1.47 -1.99"}, "hops": [{"top_eV": 1.95, "neighbours_at_the_top_Å": "O 1.47, O 1.49", "next_site_eV": 1.14, "neighbours_there_Å": "O 1.53, O 1.53, O 1.58", "guest_moves_Å": 2.3, "film's_largest_move_Å": 0.9, "lesser_sites_passed": 1}, {"top_eV": 2.1, "neighbours_at_the_top_Å": "O 1.44, O 1.44", "next_site_eV": 0.35, "neighbours_there_Å": "O 1.56, O 1.64, O 1.67, O 1.69", "guest_moves_Å": 2.2, "film's_largest_move_Å": 1.2}, {"top_eV": 1.91, "top_is": "the highest point of a pull or a band, as no saddle converged", "neighbours_at_the_top_Å": "O 1.58, O 1.62, O 1.70, O 1.86, Sc 2.46", "next_site_eV": 0.85, "neighbours_there_Å": "O 1.67, O 1.69, O 1.72, O 1.80", "guest_moves_Å": 3.4, "film's_largest_move_Å": 0.8, "lesser_sites_passed": 2}, {"top_eV": 1.58, "neighbours_at_the_top_Å": "O 1.59, O 1.62, O 1.76, O 2.12, Sc 2.40", "next_site_eV": 0.24, "neighbours_there_Å": "O 1.54, O 1.57, O 1.57", "guest_moves_Å": 2.3, "film's_largest_move_Å": 0.8, "lesser_sites_passed": 2}, {"top_eV": 1.48, "neighbours_at_the_top_Å": "O 1.61, O 1.61, O 1.71, O 2.01", "next_site_eV": 0.65, "neighbours_there_Å": "O 1.63, O 1.66, O 1.68, O 1.73", "guest_moves_Å": 2.9, "film's_largest_move_Å": 0.7, "lesser_sites_passed": 2}, {"top_eV": 1.5, "neighbours_at_the_top_Å": "O 1.55, O 1.58, O 1.58, O 2.17", "next_site_eV": 1.13, "neighbours_there_Å": "O 1.60, O 1.61, O 1.62, O 1.65", "guest_moves_Å": 3.2, "film's_largest_move_Å": 0.8, "lesser_sites_passed": 4}], "film's_bonds_changed_at_the_end": {"broken": {"Sc–O": 4}, "made": {"Sc–O": 2}}, "lasting_change_in_the_film_eV": 0.0}}, "cell 2": {"search": "214 pulls and 11 bands met 101 sites and 19 converged saddles, in 6,933 force calls, of which the last 4,070 gained little or nothing.", "barrier_eV": {"r²SCAN": 2.13, "r²SCAN+rVV10": 2.16, "PBEsol": 1.83, "HSE06": 2.06, "DD-PBE0": 2.07}, "r²SCAN": {"lowest_site": {"film's_bonds_changed": "none", "neighbours_Å": "O 1.55, O 1.56, O 1.57", "guest's_Bader_charge_e": 1.74, "cell's_moment_μB": 0, "film's_strain_energy_eV": 3.07, "atoms_within_3.6_Å_of_the_guest_xyz": "O 0.12 -0.67 -1.39; O -0.32 -0.81 1.30; O 0.36 1.45 0.47; Sc 1.54 0.34 1.92; Sc -1.63 0.13 -2.17; O -2.30 1.37 -0.72; O 2.60 -1.01 0.90; Sc -1.64 -2.27 0.87; O -2.64 -1.33 -0.68; Sc -1.42 2.75 0.56; Sc 1.57 0.62 -2.67; O -0.21 1.63 -2.78; Sc -1.33 0.10 3.12; Sc -0.33 -2.77 -2.01; Sc 1.75 3.01 0.28; O -2.46 1.52 1.98; Sc -3.46 0.17 0.63; O 3.05 1.58 0.93"}, "highest_top": {"distance_from_the_lowest_site_Å": 9.6, "film's_bonds_changed_since_then": {"broken": {"Sc–O": 7}, "made": {"Sc–O": 5}}, "neighbours_Å": "O 1.50, O 1.51, O 1.59, Sc 2.44, Sc 2.46", "guest's_Bader_charge_e": 1.73, "cell's_moment_μB": 0, "film's_strain_energy_eV": 4.59, "atoms_within_3.6_Å_of_the_guest_xyz": "O 0.61 1.30 0.46; O 0.16 -0.35 -1.46; O -0.11 -1.15 1.09; O -2.16 -0.07 -0.53; Sc -1.32 -2.00 -0.49; Sc -0.64 0.72 2.26; Sc 2.01 0.59 -1.48; Sc -1.57 0.71 -2.35; O 2.82 -0.84 -0.20; Sc 1.77 -2.31 0.72; O 0.58 -3.01 -0.92; Sc 0.59 3.22 0.95; O -1.23 2.56 -2.02; Sc 0.39 -1.71 -3.09; O -2.61 0.48 2.40"}, "hops": [{"top_eV": 1.97, "neighbours_at_the_top_Å": "O 1.41, O 1.44", "next_site_eV": 0.33, "neighbours_there_Å": "O 1.64, O 1.67, O 1.69, O 1.72", "guest_moves_Å": 7.3, "film's_largest_move_Å": 0.6, "lesser_sites_passed": 7}, {"top_eV": 1.69, "neighbours_at_the_top_Å": "O 1.52, O 1.62, O 1.71, Sc 2.35", "next_site_eV": 1.25, "neighbours_there_Å": "O 1.53, O 1.58, O 1.59", "guest_moves_Å": 1.9, "film's_largest_move_Å": 0.8, "lesser_sites_passed": 2}, {"top_eV": 1.95, "top_is": "the highest point of a pull or a band, as no saddle converged", "neighbours_at_the_top_Å": "O 1.65, O 1.66, O 1.77, O 1.82", "next_site_eV": 1.33, "neighbours_there_Å": "O 1.57, O 1.59, O 1.66, O 1.68, Sc 2.33", "guest_moves_Å": 2.2, "film's_largest_move_Å": 0.7, "lesser_sites_passed": 1}, {"top_eV": 2.13, "neighbours_at_the_top_Å": "O 1.50, O 1.51, O 1.59, Sc 2.44, Sc 2.46", "next_site_eV": 1.14, "neighbours_there_Å": "O 1.58, O 1.59, O 1.66, O 1.68", "guest_moves_Å": 2.1, "film's_largest_move_Å": 1.6, "lesser_sites_passed": 1}, {"top_eV": 1.79, "neighbours_at_the_top_Å": "O 1.56, O 1.67, O 1.67, O 1.72, Sc 2.29", "next_site_eV": 0.52, "neighbours_there_Å": "O 1.62, O 1.65, O 1.76, O 1.78", "guest_moves_Å": 0.6, "film's_largest_move_Å": 1.4}, {"top_eV": 1.39, "top_is": "the highest point of a pull or a band, as no saddle converged", "neighbours_at_the_top_Å": "O 1.56, O 1.59, O 1.60", "next_site_eV": 0.47, "neighbours_there_Å": "O 1.56, O 1.56, O 1.58", "guest_moves_Å": 0.5, "film's_largest_move_Å": 0.5, "lesser_sites_passed": 1}], "film's_bonds_changed_at_the_end": {"broken": {"Sc–O": 2}, "made": {"Sc–O": 2}}, "lasting_change_in_the_film_eV": 0.8}}}, "doubts": ["Some of these results are doubtful; see the notes after them."], "notes_on_the_results": {"doubts": ["In cell 2 the guest leaves the film damaged, so a lower way probably exists, which may be a collective one."]}, "run_times": ["further relaxations at one charge, in r²SCAN at the searches' cutoff, in our DFT code, 2 runs (106 atoms): 59 to 64 s each on one H100.", "a stretch of the search for hops, in r²SCAN at the searches' cutoff, in our DFT code, 3 runs (106 atoms): 336 to 708 s each on one H100.", "searches for saddles and their ends with a learned potential, and not DFT, 2 runs (106 atoms): 410 to 476 s each on one shared H100.", "saddles from proposed paths, in r²SCAN at the searches' cutoff, in our DFT code (106 atoms): 93 s on one H100.", "bands that could complete a lower chain, in r²SCAN at the searches' cutoff, in our DFT code, 2 runs (106 atoms): 29 to 32 s each on one H100.", "single points in r²SCAN, with the search for lower states, in our DFT code, 7 runs (105 to 106 atoms): 89 to 626 s each on 8 vCPUs (AMD EPYC 9755).", "single points in r²SCAN, then r²SCAN+rVV10, then PBEsol, with the search for lower states, in our DFT code, 6 runs (106 atoms): 145 to 213 s each on 8 vCPUs (AMD EPYC 9755).", "single points in HSE06, then DD-PBE0, with the search for lower states, in our DFT code, 6 runs (106 atoms): 15 to 32 s each on one H100.", "relaxations of the film with the guest taken out, in r²SCAN at the searches' cutoff, in our DFT code, 2 runs (105 atoms): 253 to 312 s each on 4 vCPUs (AMD EPYC 9755)."]}